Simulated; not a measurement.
{"formula": "YCu5", "space_group": "P6/mmm", "property": "surface energy and work function", "of": {"face": "(0 0 0 1)", "terminations": ["3 Cu, with YCu2 at 2.02 Å beneath it as cut", "YCu2, with 3 Cu at 2.02 Å beneath it as cut"]}, "method": {"name": "r²SCAN on a slab", "program": "dft", "known_error": "In our r²SCAN tests, work functions were 0.2 eV too low on average and up to 0.7 (37 faces of 16 crystals), and five elements' mean surface energies within 21% of measurement; compounds' are untested."}, "notes": ["The surface stress is rough: in our test on one face of a metal, it went from 0.8 to 1.9 N/m with the mesh and the thickness.", "The cut breaks 27.7 Cu–Cu (2.48 Å) and 27.7 Y–Cu (3.21 Å) bonds per nm², for the two new faces together.", "The slab's two sides differ, so its energy and stress are their means, and any pair of numbers is in the order of the terminations.", "The slab is bare and stoichiometric. A learned potential (PET-OMat) chose its cut and starting positions, from which r²SCAN relaxed it, with its middle held. A reconstruction may have been missed, and no other thickness was tried."], "caution": "The crystal's structure or ground state is in some doubt; see the notes after the results.", "structure": {"cell": {"a": 4.998, "c": 4.033}, "sites": [["Y", "1a", 0, 0, 0], ["Cu", "2c", "1/3", "2/3", 0], ["Cu", "3g", 0.5, 0, 0.5]], "relaxed_in": "r²SCAN", "starting_structure": "a measured one from the Crystallography Open Database", "slab": {"atoms": 24, "thickness_A": 16.1, "surface_cell": {"a": 5.0, "b": 5.0, "gamma": 120.0}}}, "values": {"mean_surface_energy_J_per_m2": 1.57, "work_function_eV": [4.53, 4.09], "mean_tensile_surface_stress_averaged_over_directions_N_per_m": 1.0, "outer_atoms_move_out_from_slab_middle_A": [{"Cu": -0.07}, {"Y": -0.15, "Cu": 0.0}]}, "ground_state": {"method": "r²SCAN", "program": "dft", "energy_above_hull_meV_per_atom": 0, "magnetic_order": "none"}, "notes_on_the_results": {"notes": ["The remaining notes are on the crystal's structure and ground state.", "Learned potentials relaxed some other structures of this formula and put them higher, and DFT didn't calculate them, so one may still be lower."]}, "run_times": {"this_property": ["The learned potential PET-OMat, first guess at the structure, which DFT may not use (6 atoms): 8 s on 4 vCPUs (Intel Xeon).", "The learned potential PET-OMat, screening and relaxations of candidate slabs, 3 runs (at most 112 atoms): from 42 s (1 face) to 3.5 min (12 faces) on 16 vCPUs, summing to 4.9 min.", "r²SCAN relaxation in a fixed cell, 5 runs (cell with vacuum, 4 steps): from 21 s (24 atoms, 64 k-points) to 2.1 min (60 atoms, 24 k-points) on 16 vCPUs, summing to 5.4 min.", "r²SCAN single point, 6 runs: from 16 s (24 atoms, 121 k-points, cell with vacuum) to 3.4 min (60 atoms, 54 k-points, cell with vacuum) on 16 vCPUs, summing to 8.4 min.", "r²SCAN single point, 3 runs (6 atoms): from 14 s (2,057 k-points) to 38 s (2,662 k-points) on 4 vCPUs, summing to 86 s.", "Together these used 5.1 vCPU-hours.", "These runs were for 5 cuts of its faces together."]}}